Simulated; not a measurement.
{"formula": "AlAsS4", "space_group": "I222", "property": "relaxed structure and formation energy", "method": {"name": "r²SCAN+rVV10", "program": "dft", "known_error": "On crystals of molecules or chains in our tests, it missed measured formation enthalpies by 0.07 eV per atom and volumes by 3% on average. Its competing phases and elements may have used any of our builds. Put on one zero, their energies agreed within 0.13 meV per atom in nine of ten, but about one magnetic run in fifty ended in another state."}, "notes": ["A learned potential took the relaxation's first steps, and DFT finished it. No distortion of lower symmetry was looked for, except any that an order of spins or orbitals brings, so the crystal may be unstable against one.", "The hull is built from a list of measured and predicted phases of these elements, in the same method. Most of those were relaxed by a learned potential and then loosely by DFT, which in a few left the potential's cell as it was.", "Through its 4 S, Al shares edges with 2 As. Through its 4 S, As shares edges with 2 Al.", "The formation energy is relative to fcc Al, grey As and orthorhombic S₈.", "The gap in r²SCAN+rVV10 is typically 20 to 30% too narrow, by our tests."], "structure": {"cell": {"a": 5.825, "b": 5.914, "c": 8.911}, "sites": [["Al", "2a", 0, 0, 0], ["As", "2b", 0.5, 0, 0], ["S", "8k", 0.2383, 0.2923, 0.3714]], "relaxed_in": "r²SCAN+rVV10", "before_relaxation": {"source": "a guess, made by putting other elements into another crystal's structure, and relaxing or resizing it with learned potentials", "space_group": "I222", "cell": {"a": 5.872, "b": 6.192, "c": 9.324}, "sites": [["Al", "2a", 0, 0, 0], ["As", "2b", 0.5, 0, 0], ["S", "8k", 0.2377, 0.3056, 0.3753]]}}, "values": {"formation_energy_eV_per_atom": -0.496, "energy_above_hull_meV_per_atom": 101, "cohesive_energy_eV_per_atom": 3.68, "band_gap_eV": 2.02, "gap_is_direct": false, "least_direct_gap_eV": 2.14, "density_g_per_cm3": 2.49, "volume_Å3_per_atom": 25.58, "magnetic_order": "none", "dimensions_of_bonding": 1, "is_polar": false, "nearest_neighbours_Å": {"As–S": 2.18, "Al–S": 2.27}, "neighbours": {"Al": "4 S at 2.27 Å [AlS₄ tetrahedron, angles 96 to 119°]", "As": "4 S at 2.18 Å [AsS₄ tetrahedron, angles 101 to 117°]", "S": "1 As at 2.18 Å and 1 Al at 2.27 Å (As–S–Al 82°)"}, "lowest_mixture_of_other_formulas": [{"formula": "Al2S3", "space_group": "I4_1/amd", "share_of_atoms": 0.417, "formation_energy_eV_per_atom": -1.26, "structure_is_from": "the Materials Project"}, {"formula": "As2S3", "space_group": "P2_1/c", "share_of_atoms": 0.417, "formation_energy_eV_per_atom": -0.172, "structure_is_from": "the Materials Project"}, {"formula": "S", "share_of_atoms": 0.167}], "energy_above_that_mixture_meV_per_atom": 101}, "notes_on_the_results": {"notes": ["The strongest bonds, judged by their lengths, form chains, and the shortest contact between those is S–S at 3.66 Å.", "Another structure of this formula, one built by analogy with a form of AlPS₄, in space group P-42c, lies 14 meV per atom below the crystal. That structure has a formation energy of −0.510 eV per atom and 25.1 Å³ per atom, and is listed with 12 atoms in its primitive cell. On its own mesh of k-points, that structure's gap is 2.3 eV in r²SCAN+rVV10.", "No moments survive from a start with parallel spins.", "The band gap is indirect, from a point near k = (0, 0.62, 0) to the zone-boundary point k = (0, 0, 1). The least direct gap lies at the zone-boundary point k = (0, 0, 1). Here k is in the reciprocal axes of the conventional cell."]}, "run_times": {"relaxation_and_ground_state": ["The learned potential PET-MAD, first guess at the structure, which DFT may not use (6 atoms): 15 s on 4 vCPUs (AMD EPYC).", "r²SCAN+rVV10 single point (6 atoms, 48 k-points, spin-polarised): 8 s on 4 vCPUs (AMD EPYC).", "r²SCAN+rVV10 relaxation (6 atoms, 48 k-points, 8 steps): 13 s on 4 vCPUs (AMD EPYC).", "r²SCAN+rVV10 relaxation (6 atoms, 245 k-points, 2 steps): 6 s on 16 vCPUs (AMD EPYC).", "r²SCAN+rVV10 single point with band energies, 2 runs (6 atoms, 72 k-points): 8 s (bands at 25 k-points) and 13 s (bands at 94 k-points) on 4 vCPUs (AMD EPYC).", "Together these used 5.4 vCPU-minutes."]}}